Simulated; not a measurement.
{"formula": "Na2Ca3PbO6", "space_group": "C2/m", "property": "relaxed structure and formation energy", "method": {"name": "r²SCAN", "program": "dft", "known_error": "On oxides and halides in our tests, it missed measured formation enthalpies by 0.07 eV per atom and volumes by 1% on average. Its competing phases and elements may have used any of our builds. Put on one zero, their energies agreed within 0.13 meV per atom in nine of ten, but about one magnetic run in fifty ended in another state."}, "notes": ["A learned potential took the relaxation's first steps, and DFT finished it. No distortion of lower symmetry was looked for, except any that an order of spins or orbitals brings, so the crystal may be unstable against one.", "The values with spin–orbit coupling rest on a further run, with no atom moved. All the others leave it out. In our tests on four compounds of Pb, formation energies lay 0.12 eV per atom below measured enthalpies on average without the coupling, and 0.03 below with it.", "The hull is built from a list of measured and predicted phases of these elements, in the same method. Most of those were relaxed by a learned potential and then loosely by DFT, which in a few left the potential's cell as it was.", "Without spin–orbit coupling, which lowers free atoms of Tl, Pb, Bi and Po, the cohesive energy is too high.", "A label such as Ca1 counts that element's sites, in the structure's order.", "The formation energy is relative to bcc Na, fcc Ca, fcc Pb and O₂ molecules.", "Our list of phases has no other structure of this formula, so none was compared.", "The gap in r²SCAN is typically 20 to 30% too narrow, by our tests."], "structure": {"cell": {"a": 5.866, "b": 10.13, "c": 5.709, "beta": 110.02}, "sites": [["Na", "4g", 0, 0.1661, 0], ["Ca", "2c", 0, 0, 0.5], ["Ca", "4h", 0, 0.3279, 0.5], ["Pb", "2b", 0, 0.5, 0], ["O", "4i", 0.2774, 0, 0.2462], ["O", "8j", 0.2397, 0.3446, 0.2527]], "relaxed_in": "r²SCAN", "before_relaxation": {"source": "a calculated one from the Alexandria database", "space_group": "C2/m", "cell": {"a": 5.947, "b": 10.259, "c": 5.791, "beta": 110.19}, "sites": [["Na", "4g", 0, 0.1664, 0], ["Ca", "2c", 0, 0, 0.5], ["Ca", "4h", 0, 0.3285, 0.5], ["Pb", "2b", 0, 0.5, 0], ["O", "4i", 0.2778, 0, 0.2471], ["O", "8j", 0.2403, 0.3446, 0.2554]]}}, "values": {"formation_energy_eV_per_atom": -2.332, "energy_above_hull_meV_per_atom": 25, "cohesive_energy_eV_per_atom": 4.69, "band_gap_eV": 2.22, "gap_is_direct": false, "least_direct_gap_eV": 2.24, "density_g_per_cm3": 4.89, "volume_Å3_per_atom": 13.28, "magnetic_order": "none", "formation_energy_with_spin_orbit_eV_per_atom": -2.311, "band_gap_with_spin_orbit_eV": 2.24, "least_direct_gap_with_spin_orbit_eV": 2.26, "dimensions_of_bonding": 3, "is_polar": false, "nearest_neighbours_Å": {"Pb–O": 2.22, "Ca–O": 2.31, "Na–O": 2.43}, "neighbours": {"Na": "6 O (2 at 2.43 and 4 at 2.44 Å) [NaO₆ octahedron, angles 83 to 93°]", "Ca1": "6 O (4 at 2.31 and 2 at 2.52 Å) [CaO₆ octahedron, angles 86 to 94°]", "Ca2": "6 O (2 at 2.31, 2 at 2.36 and 2 at 2.43 Å) [CaO₆ octahedron, angles 84 to 95°]", "Pb": "6 O (2 at 2.22 and 4 at 2.27 Å) [PbO₆ octahedron]", "O1": "1 Pb at 2.22 Å, 3 Ca (2 at 2.36 and 1 at 2.52 Å) and 2 Na at 2.43 Å", "O2": "1 Pb at 2.27 Å, 3 Ca (2 at 2.31 and 1 at 2.43 Å) and 2 Na at 2.44 Å"}, "shortest_distances_of_other_pairs_Å": {"Na–Ca": 3.29, "Ca–Pb": 3.32, "Ca–Ca": 3.32, "Na–Na": 3.37, "Na–Pb": 3.38}, "lowest_mixture_of_other_formulas": [{"formula": "CaO", "space_group": "Fm-3m", "share_of_atoms": 0.5, "formation_energy_eV_per_atom": -3.219, "structure_is_from": "the Materials Project"}, {"formula": "Na2PbO3", "space_group": "C2/c", "share_of_atoms": 0.5, "formation_energy_eV_per_atom": -1.494, "structure_is_from": "the Materials Project"}], "energy_above_that_mixture_meV_per_atom": 25}, "notes_on_the_results": {"notes": ["Through its 6 O, Na shares edges with 3 Na, 6 Ca and 3 Pb, and corners with 6 Ca. Through its 6 O, each Ca shares edges with 4 Na, 6 Ca and 2 Pb, and corners with 4 Na and 2 Pb. Through its 6 O, Pb shares edges with 6 Na and 6 Ca, and corners with 6 Ca.", "No moments survive from a start with parallel spins.", "The band gap is indirect, from a point near k = (0.02, 0.32, −0.01) to Γ. At their nearest, the two edges' k-points lie 0.20 Å⁻¹ apart. The least direct gap lies at Γ. Here k is in the reciprocal axes of the conventional cell."]}, "run_times": {"relaxation_and_ground_state": ["The learned potential PET-MAD, first guess at the structure, which DFT may not use (12 atoms): 11 s on 4 vCPUs (AMD EPYC).", "r²SCAN single point, 3 runs (12 atoms): from 7 s (36 k-points) to 21 s (294 k-points) on 4 vCPUs (Intel Xeon), summing to 44 s.", "r²SCAN relaxation (12 atoms, 4×4×4 k-mesh, 4 steps): 16 s on 4 vCPUs (Intel Xeon).", "r²SCAN single point with band energies (12 atoms, 4×4×4 k-mesh, bands at 128 k-points): 4 s on 16 vCPUs (AMD EPYC).", "r²SCAN single point with band energies, 2 runs (12 atoms, 4×4×4 k-mesh): 11 s (bands at 15 k-points) and 15 s (bands at 37 k-points) on 4 vCPUs (Intel Xeon).", "r²SCAN+SOC single point with band energies (12 atoms, 36 k-points, bands at 10 k-points): 4 s on 16 vCPUs (AMD EPYC).", "Together these used 8.6 vCPU-minutes."]}}